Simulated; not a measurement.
{"formula": "C2H4AgN5O5", "space_group": "Cc", "property": "Bader charges", "method": {"name": "r²SCAN+rVV10, with Bader's analysis of the density", "program": "our DFT code", "known_error": "In our tests on over 100 crystals, our DFT code's and VASP's mean charges of an element differed by 0.01 e in the median, and by about 0.3 e at most, in perchlorates, where our DFT code's match a calculation with all the electrons."}, "notes": ["Sites are numbered by element in the order of the structure's list, and are given only where an element's atoms differ by 0.05 e or more.", "A Bader charge is not an oxidation state: in a salt it's usually smaller, and in an alloy it also counts how the atoms share the space.", "Our own script averages the atoms' charges, and gives any maximum of the density on a bond between two like atoms of a non-metal or metalloid to those atoms.", "The remaining notes are on the crystal's structure and ground state.", "r²SCAN+rVV10 puts Cu's and Ag's filled d levels too high, so such a compound's gap is typically 0.6 to 1.1 eV too narrow, and can close."], "values": {"mean_charges_e": {"Ag": 0.71, "C": 1.98, "O": -0.84, "N": -0.49, "H": 0.49}, "charges_of_unlike_sites_e": {"O1": -1.25, "O2": -0.56, "O3": -0.59, "O4": -1.25, "O5": -0.57, "N1": -0.84, "N2": -0.92, "N3": 0.89, "N4": -0.7, "N5": -0.85, "H1": 0.51, "H2": 0.47, "H3": 0.46, "H4": 0.52}, "mean_basin_volumes_Å3": {"Ag": 19.5, "C": 4.0, "O": 14.6, "N": 10.4, "H": 2.7}}, "structure": {"cell": {"a": 9.92, "b": 12.401, "c": 5.358, "beta": 91.79}, "sites": [["Ag", "4a", -0.0053, 0.0867, -0.0057], ["C", "4a", 0.0799, 0.3245, 0.7015], ["C", "4a", 0.187, 0.3999, 0.3729], ["O", "4a", 0.0647, 0.2827, 0.9048], ["O", "4a", 0.101, 0.106, 0.506], ["O", "4a", 0.2229, 0.0389, 0.0064], ["O", "4a", 0.2763, 0.425, 0.2306], ["O", "4a", 0.3197, 0.1181, 0.5049], ["N", "4a", 0.051, 0.4166, 0.3408], ["N", "4a", 0.203, 0.3495, 0.6004], ["N", "4a", 0.215, 0.0631, 0.5066], ["N", "4a", 0.3277, 0.3315, 0.7167], ["N", "4a", 0.4849, 0.1423, 0.0272], ["H", "4a", 0.0094, 0.4049, 0.1661], ["H", "4a", 0.3234, 0.3582, 0.8969], ["H", "4a", 0.3456, 0.2505, 0.7129], ["H", "4a", 0.3961, 0.1085, 0.0815]], "relaxed_in": "r²SCAN+rVV10", "starting_structure": "a measured one from the Crystallography Open Database"}, "ground_state": {"method": "r²SCAN+rVV10", "program": "our DFT code", "energy_above_hull_meV_per_atom": 408, "magnetic_order": "none"}, "notes_on_the_results": {"notes": ["The remaining notes are on the crystal's structure and ground state.", "Its volume ends 6% smaller than in the measured structure from which it began. The calculation leaves out thermal and zero-point expansion."]}, "run_times": {"this_property": ["Our DFT code, r²SCAN+rVV10 single point with Bader charges (34 atoms, 120 k-points): 32 s on 16 vCPUs (AMD EPYC)."]}}